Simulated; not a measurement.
{"film": "amorphous In–Zn oxide (In:Zn = 1:3)", "defect": "one H in an oxygen vacancy", "series": "Single H atoms in oxygen vacancies in amorphous In–Zn oxide (In:Zn = 1:3), from site to site", "method": "Plane-wave PAW DFT in our DFT code, at the one k-point (¼, ¼, ¼) and at the film's own fixed lattice. r²SCAN found the structures, with the middle of a smooth cutoff at 330 eV in the searches and then at 540 eV. HSE06, DD-PBE0 and HISS are single points at those structures, at 510 eV. DD-PBE0 has 1/ε∞ = 0.252 of exact exchange, by the film's calculated ε∞, and HISS is a double range-separated hybrid. An even number of electrons was relaxed without spin, and then tested for a lower magnetic state in r²SCAN, but in the hybrids only at saddles with a narrow gap. \"HSE06, relaxed\" is no single point, but has each structure converged again in HSE06. At each charge DFT relaxed starting structures about the site, and for a full shell that stayed there a learned potential proposed more. The lowest form at the site was taken, which needn't be the lowest in the cell. Where hops were searched, it then settled, step by step, into any lower minimum that it reaches with its electrons kept, either over less than 0.2 eV or, if that minimum is no hop away, by a way no higher than its lowest hop. Values are for the settled form unless they say otherwise. Only forms with the H on metal were searched, and a hydroxyl beside trapped electrons may lie lower. Further electrons count as the defect's if a metal within 4.2 Å of the H has a good share of them, so their trap may be a new bond beside it. Some starts at −1 moved metals or an O by 1 to 3 Å to make room for one, and how fast such a form arises is unknown. The learned potential followed up only the first round of those starts, and only where that gave a new or lower form. A formation energy has the Fermi level at the conduction edge, counts O from ½O₂ and H from ½H₂ at rest, and has Kumagai and Oba's correction for a charge's images. A level (q/q′) is the Fermi level at which those charges tie. Levels are counted from the same method's conduction edge in the perfect cell, with its atoms at rest, so a negative one is in the gap and a positive one in the band. That edge is at Γ, from a 2×2×2 mesh. Electrons that spread over more than a quarter of the atoms are the band's, and give no value. Atoms' shares and charges, lengths and harmonic wavenumbers are r²SCAN's. A free energy adds the ideal gas and three modes for each atom that comes or goes, and no other change in the film's vibrations or edges. To see whether the glass itself had relaxed, each full shell's form was undone, with any missing O put back in the best of up to 25 holes. A form one hop away wasn't, and may include such a gain. It's the end of one of the lowest few hops, and others may end lower. In, Ga and Zn count as bonded to O within 2.65, 2.35 and 2.5 Å, and to H within 2.45, 2.2 and 2.25. A bond to O is broken or made if it passes that by 0.15 Å on both sides. Coordinates are in Å from the O, the vacant site, the H or the middle of two H.", "film's_making": "The film is modelled by 7 cubic, periodic and stoichiometric cells of 153 atoms, with no surface and no hydrogen of their own. A learned potential cooled each from a melt, at 30 K/ps from 1,900 to 700 K, at no pressure. Most compositions were cooled more slowly, but those like this one then tend to crystallise. 3 more of this film's cells were dropped for beginning to crystallise. r²SCAN relaxed the cells to zero pressure, though a cube keeps a shear stress of about 1 GPa, and aged them: it put a vacancy (neutral, and +2) or a proton at each O, or a hydride beside each metal atom, relaxed, undid that and relaxed again, and kept any form that was over 0.04 eV lower with no O–O or metal–metal bond. A wider search can still find lower ones. A sputtered or ALD film isn't made so, and its structure may differ.", "known_errors": "At 34 sites r²SCAN's search was repeated with twice the effort and another seed. Of their 60 forms, 49 kept their energy within 0.05 eV. Seven came out lower, by up to 0.4 eV (about 30% of r²SCAN's gap), and four higher, by up to 0.75. Forms in five compositions were relaxed again in cells eight times as large, in r²SCAN at the lower cutoff and with no new search. Some bare vacancies then gave their electrons to the band, and fell by 0.4 to 1.5 eV (30% of r²SCAN's gap or more), so the small cell can hold forms that a film wouldn't. They were all three neutral ones whose filled level lay within 0.3 eV of the conduction edge, three of 13 from there to 0.7, and seven of nine at +1 within 0.6, but none of 13 deeper forms. With electrons kept at the defect, 39 levels moved by 0.05 eV (root mean square; 4% of that gap), and 81 formation energies by 0.06, but 20 others, in which more than five atoms move over 0.5 Å, by 0.18 (15%). At the same structures, 16 r²SCAN levels differed in VASP by 0.04 eV, and 40 formation energies by 0.07 (root mean squares; 3 and 5% of the gap). From each method's conduction edge, 29 levels lay on average 0.57 eV higher in r²SCAN than in the RPA with G₀W₀'s edge, and 0.40 higher in HSE06 (19 and 14% of G₀W₀'s gap). DD-PBE0's and HISS's differed from the RPA's by 2 and 5% of it (root mean squares), though their gaps are 17% wider. Those tests were made before starts that rearrange the film were added at −1. With about twice the starts, that form's energy then stayed within 0.05 eV at 11 of 16 sites, fell at two, by up to 0.7 eV (about half of r²SCAN's gap), and rose at three, by up to 0.5. In cells eight times as large, 20 forms with two electrons trapped beside one H were relaxed again too. Five of the nine whose filled level lay over r²SCAN's conduction edge or within 0.3 eV of it gave them to the band, but none of 11 deeper ones. With their electrons kept, their levels moved by 0.05 eV (root mean square; 3% of r²SCAN's gap). ", "lab_check": "We found no measured thermodynamic level or formation energy of this defect in an amorphous film, so those and their trends with composition are unchecked. In crystalline ZnO, r²SCAN makes H on an O site a shallow donor, as is observed. Five of hydrogen's harmonic wavenumbers in crystalline ZnO and In₂O₃ were 5.3% from measured ones in r²SCAN (root mean square, with the stretches' anharmonicity taken out), which just misses our bar of 5%. This defect's two were 8% low and 5% high. HSE06's gap of amorphous InGaZnO₄ is 21% under measured ones, and DD-PBE0's and HISS's are 8 to 9% over.", "cell": {"atoms": "In18 Zn54 O81", "side_Å": 12.4, "film's_density_g/cm³": 6.03}, "site": "cell 5, site 138 (In3Zn), an O that was chosen at random, apart from its cell's others", "that_O_in_the_perfect_film": {"its_metals_(and_how_many_O_each_has)": "In at 2.08 Å (5 O), In at 2.11 Å (5 O), Zn at 2.15 Å (4 O), In at 2.35 Å (6 O)", "Bader_charge_e": -1.25, "electron's_potential_energy_over_the_mean_at_O_eV": -0.06, "atoms_within_3.5_Å_xyz": "O 0.00 0.00 0.00; In -1.83 0.03 -0.99; In 1.12 0.36 -1.75; Zn 1.01 -1.46 1.22; In -0.10 1.75 1.57; O 1.17 0.26 2.18; O -0.70 1.55 -2.19; O 0.33 -2.49 -1.28; O -2.08 1.03 2.11; O -1.12 3.24 0.54"}, "cell's_gap_eV": {"r²SCAN": 1.01, "HSE06": 2.14, "DD-PBE0": 2.84, "HISS": 3.02, "HSE06, relaxed": 2.17}, "calculated_static_permittivity_in_the_correction": 13.3, "charges": [{"charge": "+1", "starting_structures": "25", "hydrogen_is": "H on metal", "hydrogen": [{"nearest_O_Å": 2.377, "its_metals": "In at 1.81 Å (4 O), In at 2.09 Å (4 O)", "Bader_charge_e": -0.4}], "from_the_chosen_site_Å": 0.31, "film's_change": {"furthest_move": "O by 0.87 Å", "move_over_0.5_Å": "1 O and 1 Zn", "bonds_broken": "1 Zn–O"}, "atoms_within_3.5_Å_xyz": "H 0.00 0.00 0.00; In -1.67 0.09 -0.67; In 1.26 0.58 -1.56; O 1.05 0.21 2.12; O -0.56 1.66 -1.91; O 0.44 -2.39 -0.94; Zn 1.29 -1.74 1.79; In -0.07 2.01 2.12; O 2.68 1.63 -0.45; O -2.05 -1.37 -2.11; O -1.98 1.08 2.42; O -3.23 -0.93 0.46; O 2.84 -0.83 -1.71", "H's_wavenumbers_cm⁻¹": [1473, 850, 562], "formation_energy_eV": {"r²SCAN": 2.26, "HSE06": 2.34, "DD-PBE0": 2.66, "HISS": 2.94, "HSE06, relaxed": 2.36}, "of_which_the_images'_correction_in_r²SCAN_eV": 0.11, "a_lower_form_one_hop_away": {"hop": "from H on metal to a hydroxyl", "barrier_in_r²SCAN_eV": 0.55, "formation_energy_eV": {"r²SCAN": 2.02, "HSE06": 2.04, "DD-PBE0": 2.36, "HISS": 2.73, "HSE06, relaxed": 2.06}}, "to_add_for_a_free_energy_eV": {"for its H, against 0.05 bar of H₂": {"100 °C": 0.29}, "note": "Those two gases can't be in equilibrium together. In H₂, water sets a far lower potential for O, which wasn't calculated."}}, {"charge": "0", "starting_structures": "9, of which 4 gave electrons to the conduction band and 2 trapped their charge elsewhere in the film", "hydrogen_is": "H on metal", "hydrogen": [{"nearest_O_Å": 2.414, "its_metals": "Zn at 1.80 Å (3 O), In at 1.82 Å (3 O)", "Bader_charge_e": -0.35}], "trapped_electrons": {"of_the_highest_filled_level": "In with 4 O has 20% (and gains 0.35 e), In with 3 O has 14% (and gains 0.43 e)", "closest_of_those_metals": "In–In at 3.14 Å, against 3.06 in the perfect film"}, "from_the_chosen_site_Å": 1.37, "film's_change": {"furthest_move": "O by 1.30 Å", "move_over_0.5_Å": "4 O, 2 Zn and 3 In", "bonds_broken": "1 In–O and 2 Zn–O", "bonds_made": "2 In–O and 2 Zn–O"}, "trapped_electrons'_Kohn–Sham_level_eV": {"r²SCAN": -0.07, "HSE06": -0.66, "DD-PBE0": -1.34, "HISS": -1.24}, "formation_energy_eV": {"r²SCAN": 4.06, "HSE06": 4.18, "DD-PBE0": 4.2, "HISS": 4.73}}, {"charge": "−1", "starting_structures": "119, of which 82 gave electrons to the conduction band, 4 went to another place or bonding and 1 trapped their charge elsewhere in the film", "hydrogen_is": "H on metal", "hydrogen": [{"nearest_O_Å": 2.444, "its_metals": "Zn at 1.67 Å (3 O), In at 1.95 Å (3 O)", "Bader_charge_e": -0.43}], "trapped_electrons": {"of_the_highest_filled_level": "In with 4 O has 18% (and gains 0.57 e), In with 3 O has 14% (and gains 0.57 e)", "closest_of_those_metals": "In–In at 2.83 Å, against 3.06 in the perfect film"}, "from_the_chosen_site_Å": 1.68, "film's_change": {"furthest_move": "O by 1.30 Å", "move_over_0.5_Å": "4 O, 2 Zn and 3 In", "bonds_broken": "1 In–O and 2 Zn–O", "bonds_made": "2 In–O and 2 Zn–O"}, "atoms_within_3.5_Å_xyz": "H 0.00 0.00 0.00; Zn 1.58 -0.37 0.40; In -0.76 0.99 -1.49; O -0.80 -2.26 0.48; O 1.73 1.65 0.95; O 0.99 -1.24 -2.16; O -2.65 0.25 -0.65; O 1.17 -0.82 2.38; Zn -0.68 -1.41 2.32; O -1.30 2.34 1.25; Zn 0.14 -2.68 -1.28; Zn -2.61 -1.58 0.20; Zn -2.95 1.01 1.24; O 3.23 -1.24 -0.21; Zn 1.68 1.01 2.87; O -1.47 -0.16 -3.17", "H's_wavenumbers_cm⁻¹": [1407, 933, 692], "trapped_electrons'_Kohn–Sham_level_eV": {"r²SCAN": 0.04, "HSE06": -0.58, "DD-PBE0": -1.26, "HISS": -1.11, "HSE06, relaxed": -0.65}, "formation_energy_eV": {"r²SCAN": 4.35, "HSE06": 4.16, "DD-PBE0": 3.86, "HISS": 4.31, "HSE06, relaxed": 4.12}, "of_which_the_images'_correction_in_r²SCAN_eV": 0.11, "to_add_for_a_free_energy_eV": {"note": "Those two gases can't be in equilibrium together. In H₂, water sets a far lower potential for O, which wasn't calculated."}}], "level_(+1/−1)_from_the_conduction_edge_eV": {"r²SCAN": 1.04, "HSE06": 0.91, "DD-PBE0": 0.6, "HISS": 0.69, "HSE06, relaxed": 0.88}, "that_level_with_the_lower_forms_one_hop_away_eV": {"r²SCAN": 1.17, "HSE06": 1.06, "DD-PBE0": 0.75, "HISS": 0.79, "HSE06, relaxed": 1.03}, "stable_charge_at_the_conduction_edge,_before_any_hop": {"r²SCAN": "+1", "HSE06": "+1", "DD-PBE0": "+1", "HISS": "+1", "HSE06, relaxed": "+1"}, "those_methods_agree_on_it": true, "formation_energy_of_this_site's_vacancy_with_no_H,_before_any_settling_elsewhere,_by_charge_eV": {"+2": {"r²SCAN": 1.76, "HSE06": 2.09, "DD-PBE0": 2.72, "HISS": 3.15, "HSE06, relaxed": 2.09}, "0": {"r²SCAN": 2.72, "HSE06": 2.6, "DD-PBE0": 2.61, "HISS": 3.06, "HSE06, relaxed": 2.58}}, "energy_of_filling_it_from_H₂,_for_each_H,_with_electrons_at_the_conduction_edge_eV": {"from charge 0 to +1": {"r²SCAN": -0.46, "HSE06": -0.25, "DD-PBE0": 0.04, "HISS": -0.12, "HSE06, relaxed": -0.22}, "from charge +2 to +1": {"r²SCAN": 0.5, "HSE06": 0.25, "DD-PBE0": -0.07, "HISS": -0.21, "HSE06, relaxed": 0.27}}, "notes": ["At charge 0, in r²SCAN, the highest filled level lies over the conduction edge or within 0.6 eV of it, so in a larger cell the band may take its electrons.", "At charge 0, relaxing in HSE06 led to another structure, with a move of 0.7 Å, so that has no value.", "At charge −1, in r²SCAN, the highest filled level lies over the conduction edge or within 0.3 eV of it, so in a larger cell the band may take its electrons.", "At charge −1, the film doesn't go back once the defect is undone, but in r²SCAN stays 0.36 eV over where it began."], "note_on_the_runs": "A run of rough relaxations has up to four, with the time of all and the steps of the longest.", "run_times": ["rough r²SCAN relaxations of a search, in our DFT code, 13 runs (153 atoms): 53 to 314 s each on 8 vCPUs (AMD EPYC).", "relaxations with a learned potential, and not DFT, 2 runs (153 atoms): 3 to 5 s each on one shared H100.", "rough r²SCAN relaxations of a search, in our DFT code, 65 runs (153 atoms): 101 to 2,954 s each on 4 vCPUs (AMD EPYC, AMD EPYC 9755, Intel Xeon).", "r²SCAN relaxation and single point, in our DFT code, 7 runs (153 atoms): 132 to 350 s each on 8 vCPUs (AMD EPYC, AMD EPYC 9755, Intel Xeon).", "single points in HSE06, DD-PBE0, HISS, with the search for lower states, in our DFT code, 3 runs (153 atoms): 40 to 143 s each on one H100.", "HSE06 relaxation and single point, in our DFT code, 3 runs (153 atoms): 21 to 84 s each on one H100.", "single points in HSE06, DD-PBE0, HISS, with the search for lower states, in our DFT code, 2 runs (153 atoms): 34 to 40 s each on one H200.", "HSE06 relaxation and single point, in our DFT code, 2 runs (153 atoms): 17 to 18 s each on one H200.", "r²SCAN force constants by finite differences, in our DFT code, 3 runs (153 atoms): 127 to 235 s each on 8 vCPUs (AMD EPYC).", "the molecule O₂ in each method, in our DFT code (2 atoms): 72 s on one H200.", "the molecule H₂ in each method, in our DFT code (2 atoms): 55 s on one H200.", "single points in r²SCAN, HSE06, DD-PBE0, HISS, with the search for lower states, in our DFT code (153 atoms): 93 s on one H200.", "single points in HSE06, with the search for lower states, in our DFT code (153 atoms): 32 s on one H200."]}